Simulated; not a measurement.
{"formula": "SnSiO3", "space_group": "P2/c", "property": "phonon spectrum", "method": {"name": "harmonic phonons by finite displacements in r²SCAN", "program": "The DFT code for the forces and phonopy 4.13 for the interpolation, with our own scripts for the force constants and sums", "known_error": "In our tests of r²SCAN on insulators without moments, the highest optical frequency at Γ, without any longitudinal shift, was typically 1.3% from the measured one (91 crystals) and the entropy at 298 K 1.2% (62), with nine in ten within about 6 and 4%, but one soft polar mode was 30% too low."}, "notes": ["The force constants are from frozen waves at 8 distinct wavevectors, on a superlattice that is at least 13 Å across.", "The LO–TO splitting is from Born charges and ε∞ found by perturbation theory with r²SCAN.", "The optical frequencies at Γ are without the shift of the longitudinal modes.", "The sums over the modes are given whether or not the crystal survives to each temperature, and leave out anharmonicity and thermal expansion.", "An instability between the calculated wavevectors could be missed, as could a weak one to a uniform strain.", "The Debye temperature is that of a Debye spectrum with the same mean frequency, and can lie far from the usual one, which rests on the sound waves.", "The dispersion's lines are in the reciprocal axes of the conventional cell, and run from Γ up to the wave that doubles the primitive cell. A point with * is interpolated, which is least sure for the lowest branches, and can make a real mode imaginary. At ζ = 0 the longitudinal modes have their shift for that direction. Only the lowest and the highest modes are listed, and … stands for the rest.", "Wavevectors q are in the reciprocal axes of the conventional cell.", "The values leave out spin–orbit coupling.", "The remaining notes are on the crystal's structure and ground state.", "The gap in r²SCAN is typically 20 to 30% too narrow, by our tests."], "values": {"has_imaginary_modes": false, "highest_frequency_cm-1": 1162, "optical_frequencies_at_gamma_cm-1": [34, 36, 39, 45, 52, 56, 56, 57, 72, 72, 73, 76, 79, 82, 84, 84, 87, 93, 93, 94, 96, 97, 101, 102, 103, 107, 111, 116, 117, 123, 123, 127, 128, 132, 137, 137, 139, 145, 147, 149, 150, 155, 155, 159, 163, 166, 170, 180, 181, 184, 184, 187, 195, 196, 196, 197, 198, 202, 208, 208, 213, 214, 225, 228, 231, 232, 242, 247, 247, 255, 263, 267, 272, 278, 278, 291, 295, 303, 307, 319, 321, 322, 326, 330, 331, 335, 336, 353, 355, 371, 373, 378, 380, 390, 391, 398, 399, 406, 418, 421, 430, 431, 438, 438, 439, 441, 447, 449, 456, 458, 460, 461, 474, 475, 479, 480, 488, 490, 494, 495, 505, 507, 512, 516, 521, 528, 531, 538, 541, 595, 596, 617, 627, 637, 666, 677, 685, 715, 736, 758, 786, 818, 838, 842, 854, 870, 886, 886, 900, 901, 904, 906, 916, 919, 929, 932, 934, 936, 944, 959, 960, 987, 988, 992, 998, 1007, 1019, 1024, 1032, 1040, 1046, 1066, 1073, 1083, 1097, 1143, 1149], "highest_longitudinal_frequency_at_gamma_cm-1": 1162, "frequencies_at_zone_boundary_cm-1": {"q = (1/2, 0, 0)": [25, 31, 34, 35, 38, 44, 54, 56, 60, 61, 61, 66, 67, 71, 76, 77, 80, 83, 88, 88, 91, 91, 92, 98, 100, 101, 102, 104, 106, 107, 115, 115, 117, 119, 128, 132, 133, 136, 136, 142, 143, 146, 150, 154, 156, 158, 166, 167, 167, 171, 172, 178, 181, 187, 187, 191, 191, 192, 194, 205, 207, 209, 213, 219, 223, 227, 231, 234, 238, 238, 239, 252, 253, 259, 260, 274, 275, 276, 284, 302, 305, 308, 313, 319, 322, 325, 330, 337, 341, 349, 354, 361, 370, 371, 379, 381, 388, 399, 399, 402, 414, 414, 415, 418, 431, 432, 441, 444, 444, 450, 456, 457, 458, 462, 468, 477, 477, 480, 483, 485, 492, 496, 501, 502, 517, 517, 518, 519, 530, 534, 535, 542, 592, 596, 619, 627, 645, 655, 674, 686, 725, 729, 768, 776, 824, 838, 842, 855, 873, 885, 888, 904, 904, 911, 911, 911, 928, 929, 934, 936, 937, 939, 957, 966, 985, 991, 993, 1003, 1005, 1026, 1028, 1032, 1043, 1067, 1076, 1078, 1083, 1094, 1149, 1153], "q = (1/2, 0, 1/2)": [27, 27, 37, 37, 40, 40, 52, 52, 60, 60, 62, 62, 70, 70, 72, 72, 82, 82, 84, 84, 93, 93, 96, 96, 98, 98, 102, 102, 112, 112, 118, 118, 120, 120, 130, 130, 134, 134, 137, 137, 149, 149, 154, 154, 156, 156, 161, 161, 168, 168, 176, 176, 182, 182, 188, 188, 195, 195, 197, 197, 211, 211, 215, 215, 222, 222, 234, 234, 244, 244, 249, 249, 252, 252, 268, 268, 278, 278, 286, 286, 309, 309, 317, 317, 322, 322, 331, 331, 345, 345, 358, 358, 372, 372, 382, 382, 390, 390, 401, 401, 406, 406, 421, 421, 434, 434, 440, 440, 447, 447, 456, 456, 462, 462, 465, 465, 478, 478, 483, 483, 496, 496, 505, 505, 518, 518, 525, 525, 531, 531, 538, 538, 595, 595, 622, 622, 652, 652, 679, 679, 730, 730, 772, 772, 830, 830, 850, 850, 876, 876, 894, 894, 907, 907, 915, 915, 930, 930, 936, 936, 939, 939, 958, 958, 987, 987, 1001, 1001, 1010, 1010, 1036, 1036, 1046, 1046, 1076, 1076, 1097, 1097, 1146, 1146], "q = (0, 0, 1/2)": [32, 32, 36, 36, 41, 41, 55, 55, 58, 58, 64, 64, 69, 69, 76, 76, 80, 80, 82, 82, 89, 89, 94, 94, 101, 101, 102, 102, 109, 109, 118, 118, 123, 123, 129, 129, 133, 133, 141, 141, 147, 147, 153, 153, 156, 156, 165, 165, 169, 169, 176, 176, 182, 182, 189, 189, 195, 195, 199, 199, 205, 205, 212, 212, 217, 217, 236, 236, 240, 240, 247, 247, 259, 259, 269, 269, 284, 284, 293, 293, 300, 300, 323, 323, 326, 326, 329, 329, 340, 340, 357, 357, 366, 366, 380, 380, 388, 388, 410, 410, 413, 413, 424, 424, 431, 431, 438, 438, 446, 446, 451, 451, 460, 460, 472, 472, 476, 476, 484, 484, 493, 493, 505, 505, 516, 516, 521, 521, 531, 531, 539, 539, 596, 596, 620, 620, 650, 650, 684, 684, 724, 724, 775, 775, 837, 837, 851, 851, 875, 875, 902, 902, 904, 904, 913, 913, 927, 927, 936, 936, 938, 938, 960, 960, 988, 988, 998, 998, 1018, 1018, 1027, 1027, 1044, 1044, 1078, 1078, 1091, 1091, 1156, 1156], "q = (0, 1/2, 0)": [42, 43, 48, 50, 52, 56, 60, 65, 66, 67, 68, 72, 74, 77, 80, 81, 81, 82, 86, 89, 94, 95, 102, 103, 108, 109, 112, 114, 119, 119, 121, 121, 130, 132, 133, 135, 135, 138, 144, 146, 150, 157, 159, 164, 169, 170, 175, 177, 180, 182, 183, 188, 191, 197, 200, 201, 203, 207, 208, 212, 214, 216, 218, 228, 232, 233, 241, 245, 245, 248, 253, 254, 257, 264, 266, 276, 278, 278, 281, 285, 293, 299, 308, 309, 313, 313, 318, 330, 348, 349, 350, 358, 369, 372, 373, 374, 378, 389, 393, 394, 405, 406, 416, 417, 418, 422, 430, 435, 442, 443, 447, 449, 452, 458, 463, 473, 475, 479, 485, 487, 490, 500, 501, 508, 510, 515, 516, 526, 530, 543, 550, 550, 591, 595, 619, 640, 651, 664, 675, 690, 729, 729, 771, 784, 825, 836, 846, 853, 876, 881, 885, 894, 905, 913, 921, 929, 929, 933, 940, 941, 950, 956, 967, 977, 987, 988, 1001, 1011, 1014, 1019, 1021, 1032, 1038, 1043, 1064, 1076, 1084, 1089, 1141, 1142], "q = (1/2, 1/2, 0)": [42, 48, 51, 54, 55, 57, 57, 58, 59, 62, 67, 67, 70, 78, 79, 86, 87, 88, 89, 91, 93, 96, 97, 107, 111, 111, 111, 118, 118, 121, 124, 124, 125, 130, 130, 131, 138, 139, 140, 147, 155, 157, 158, 158, 170, 174, 176, 177, 181, 181, 183, 186, 189, 192, 196, 198, 199, 207, 210, 211, 213, 216, 219, 228, 234, 236, 238, 241, 243, 251, 255, 260, 261, 264, 271, 273, 280, 282, 284, 288, 290, 292, 310, 314, 318, 319, 324, 326, 328, 340, 348, 355, 370, 372, 378, 382, 384, 386, 388, 391, 398, 407, 409, 419, 428, 428, 428, 433, 437, 437, 450, 451, 452, 458, 465, 474, 477, 478, 478, 488, 495, 499, 499, 509, 512, 514, 522, 528, 530, 538, 542, 554, 593, 594, 630, 637, 640, 667, 681, 688, 723, 734, 765, 792, 826, 826, 854, 859, 875, 880, 885, 892, 906, 916, 919, 919, 931, 936, 944, 947, 948, 961, 962, 964, 985, 989, 1000, 1010, 1013, 1020, 1025, 1034, 1038, 1042, 1060, 1076, 1087, 1091, 1141, 1146], "q = (1/2, 1/2, 1/2)": [43, 43, 51, 51, 55, 55, 58, 58, 60, 60, 69, 69, 74, 74, 75, 75, 85, 85, 93, 93, 96, 96, 103, 103, 107, 107, 113, 113, 117, 117, 125, 125, 130, 130, 136, 136, 138, 138, 141, 141, 154, 154, 165, 165, 172, 172, 174, 174, 184, 184, 186, 186, 189, 189, 196, 196, 206, 206, 208, 208, 219, 219, 220, 220, 235, 235, 239, 239, 250, 250, 259, 259, 263, 263, 269, 269, 274, 274, 284, 284, 295, 295, 313, 313, 320, 320, 326, 326, 335, 335, 350, 350, 367, 367, 382, 382, 384, 384, 394, 394, 404, 404, 410, 410, 426, 426, 435, 435, 437, 437, 450, 450, 456, 456, 464, 464, 480, 480, 484, 484, 495, 495, 499, 499, 516, 516, 528, 528, 535, 535, 549, 549, 593, 593, 631, 631, 655, 655, 686, 686, 727, 727, 778, 778, 830, 830, 851, 851, 878, 878, 889, 889, 911, 911, 922, 922, 931, 931, 940, 940, 959, 959, 964, 964, 987, 987, 1008, 1008, 1015, 1015, 1029, 1029, 1040, 1040, 1066, 1066, 1093, 1093, 1142, 1142], "q = (0, 1/2, 1/2)": [47, 47, 48, 48, 50, 50, 56, 56, 64, 64, 66, 66, 77, 77, 81, 81, 85, 85, 94, 94, 98, 98, 105, 105, 107, 107, 115, 115, 123, 123, 125, 125, 129, 129, 133, 133, 134, 134, 142, 142, 155, 155, 164, 164, 172, 172, 174, 174, 181, 181, 188, 188, 194, 194, 196, 196, 197, 197, 211, 211, 218, 218, 222, 222, 230, 230, 242, 242, 253, 253, 254, 254, 259, 259, 272, 272, 280, 280, 288, 288, 293, 293, 307, 307, 315, 315, 321, 321, 347, 347, 350, 350, 373, 373, 373, 373, 384, 384, 394, 394, 404, 404, 412, 412, 418, 418, 433, 433, 446, 446, 450, 450, 461, 461, 466, 466, 472, 472, 488, 488, 494, 494, 499, 499, 513, 513, 523, 523, 541, 541, 547, 547, 594, 594, 628, 628, 657, 657, 682, 682, 729, 729, 779, 779, 828, 828, 857, 857, 877, 877, 888, 888, 910, 910, 919, 919, 936, 936, 942, 942, 954, 954, 968, 968, 988, 988, 1007, 1007, 1018, 1018, 1021, 1021, 1042, 1042, 1069, 1069, 1088, 1088, 1144, 1144]}, "dispersion_cm-1": {"(ζ, 0, 0)": {"ζ = 0": [0, 0, 0, 35, 36, 39, 45, 52, 56, 57, 59, 72, 72, 73, 76, 82, 84, "…", 1075, 1083, 1097, 1149, 1154], "ζ = 1/4*": [16, 20, 30, 36, 38, 41, 52, 54, 55, 58, 62, 66, 69, 72, 74, "…", 1076, 1083, 1096, 1149, 1154], "ζ = 1/2": [25, 31, 34, 35, 38, 44, 54, 56, 60, 61, 61, 66, 67, 71, 76, "…", 1078, 1083, 1094, 1149, 1153]}, "(0, ζ, 0)": {"ζ = 0": [0, 0, 0, 34, 36, 39, 48, 52, 56, 56, 67, 72, 72, 73, 76, 79, 82, "…", 1083, 1092, 1097, 1143, 1149], "ζ = 1/4*": [28, 32, 40, 44, 48, 51, 55, 56, 62, 66, 69, 70, 71, 73, 76, "…", 1079, 1090, 1091, 1143, 1145], "ζ = 1/2": [42, 43, 48, 50, 53, 56, 59, 65, 66, 67, 68, 71, 74, 77, 80, "…", 1076, 1084, 1089, 1141, 1142]}, "(0, 0, ζ)": {"ζ = 0": [0, 0, 0, 35, 36, 39, 45, 52, 56, 57, 58, 72, 72, 73, 76, 80, 82, "…", 1083, 1083, 1097, 1149, 1162], "ζ = 1/4*": [20, 20, 33, 35, 39, 39, 49, 50, 56, 58, 60, 68, 72, 72, 75, "…", 1080, 1086, 1095, 1151, 1160], "ζ = 1/2": [32, 32, 36, 36, 41, 41, 55, 55, 59, 59, 64, 64, 69, 69, 76, 76, 81, 81, 82, 82, 89, 89, 94, 94, 101, 101, 102, 102, 109, 109, "…", 1027, 1027, 1044, 1044, 1078, 1078, 1091, 1091, 1156, 1156]}}, "density_of_states": {"bin_width_cm-1": 100, "percent_of_modes": [13, 19, 13, 11, 13, 6, 3, 2, 4, 8, 6, 1]}, "mean_frequency_cm-1": 430, "mean_frequency_by_element_cm-1": {"Sn": 121, "Si": 586, "O": 480}, "debye_temperature_of_the_mean_frequency_K": 824, "widest_gap_cm-1": 43, "branch_groups": [{"branches": 132, "range_cm-1": [0, 554], "kinetic_energy_percent": {"O": 59, "Sn": 27, "Si": 14}}, {"branches": 2, "range_cm-1": [591, 596], "kinetic_energy_percent": {"Si": 52, "O": 47}}, {"branches": 4, "range_cm-1": [617, 668], "kinetic_energy_percent": {"O": 53, "Si": 47}}, {"branches": 2, "range_cm-1": [674, 690], "kinetic_energy_percent": {"Si": 64, "O": 35}}, {"branches": 2, "range_cm-1": [715, 736], "kinetic_energy_percent": {"Si": 62, "O": 38}}, {"branches": 2, "range_cm-1": [758, 792], "kinetic_energy_percent": {"Si": 66, "O": 34}}, {"branches": 4, "range_cm-1": [818, 859], "kinetic_energy_percent": {"O": 63, "Si": 36}}, {"branches": 16, "range_cm-1": [870, 977], "kinetic_energy_percent": {"O": 63, "Si": 37}}, {"branches": 14, "range_cm-1": [985, 1098], "kinetic_energy_percent": {"O": 75, "Si": 24}}, {"branches": 2, "range_cm-1": [1141, 1162], "kinetic_energy_percent": {"O": 83, "Si": 17}}], "zero_point_energy_meV_per_atom": 79.9, "vibrational_free_energy_meV_per_atom": {"50 K": 80, "100 K": 77, "200 K": 67, "298 K": 49, "600 K": -37, "1000 K": -205}, "vibrational_entropy_J_per_K_mol_atoms": {"50 K": 2.2, "100 K": 6.3, "200 K": 13.9, "298 K": 20.2, "600 K": 34.2, "1000 K": 45.9}, "isochoric_heat_capacity_J_per_K_mol_atoms": {"50 K": 3.9, "100 K": 8.2, "200 K": 14.0, "298 K": 17.4, "600 K": 22.1, "1000 K": 23.8}, "isochoric_specific_heat_at_298_K_J_per_g_K": 0.447, "mean_on_site_force_constant_N_per_m": {"Sn": 155, "Si": 721, "O": 306}, "rms_displacement_along_one_axis_at_298_K_Å": {"Sn": 0.105, "Si": 0.079, "O": 0.106}, "rms_displacement_along_one_axis_at_0_K_Å": {"Sn": 0.041, "Si": 0.042, "O": 0.061}, "rms_displacement_by_axis_at_298_K_Å": {"Sn": {"a": 0.106, "b": 0.108, "c": 0.1}, "Si": {"a": 0.082, "b": 0.076, "c": 0.081}, "O": {"a": 0.11, "b": 0.102, "c": 0.109}}}, "structure": {"cell": {"a": 11.492, "b": 6.965, "c": 13.044, "beta": 121.28}, "sites": [["Sn", "4g", 0.1314, 0.4574, 0.1754], ["Sn", "4g", 0.2191, 0.1782, 0.8918], ["Sn", "4g", 0.4254, 0.1276, 0.3305], ["Si", "4g", 0.1443, 0.0936, 0.5994], ["Si", "4g", 0.2542, 0.3205, 0.4525], ["Si", "4g", 0.4607, 0.3705, 0.843], ["O", "2a", 0, 0, 0], ["O", "2f", 0.5, 0.724, 0.25], ["O", "4g", 0.1257, 0.2273, 0.6944], ["O", "4g", 0.1527, 0.4677, 0.3476], ["O", "4g", 0.188, 0.2468, 0.5296], ["O", "4g", 0.253, 0.0732, 0.1667], ["O", "4g", 0.2862, 0.1359, 0.3946], ["O", "4g", 0.3563, 0.4505, 0.2824], ["O", "4g", 0.3943, 0.4402, 0.541], ["O", "4g", 0.3967, 0.1991, 0.8823]], "relaxed_in": "r²SCAN", "starting_structure": "a calculated one from the Materials Project"}, "ground_state": {"method": "r²SCAN", "program": "dft", "energy_above_hull_meV_per_atom": 38, "magnetic_order": "none"}, "notes_on_the_results": {"notes": ["The zone's boundary is listed only where a wave doubles the cell. The softest mode there has 73% of its kinetic energy on Sn and 19% on O."]}, "run_times": {"this_property": ["r²SCAN single point, 295 runs: from 41 s (60 atoms, 16 k-points) to 11 min (120 atoms, 8 k-points) on 4 vCPUs, summing to 13 h.", "r²SCAN single point, 82 runs: from 16 s (60 atoms, 16 k-points) to 2.7 min (120 atoms, 2×2×2 k-mesh) on 16 vCPUs, summing to 60 min.", "r²SCAN single point, 40 runs: from 3 s (60 atoms, 16 k-points) to 6 s (120 atoms, 2×2×2 k-mesh) on one H100 GPU, summing to 2.7 min.", "r²SCAN DFPT permittivity and Born charges with their ground state (60 atoms, 16 k-points, further k-points of its own for the field's response): 6 s on one H100 GPU.", "phonopy, phonon spectrum and thermal properties from given force constants (60 atoms): 24 s on 4 vCPUs (AMD EPYC).", "phonopy, phonon density of states from given force constants (60 atoms): 7 s on 4 vCPUs (AMD EPYC).", "phonopy, phonon dispersion from given force constants (60 atoms): 3 s on 4 vCPUs (AMD EPYC).", "Together these used 66 vCPU-hours and 2.8 min of an H100."]}}